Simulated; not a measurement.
{"formula": "HfCoRu2C", "space_group": "P4/mmm", "property": "magnetocrystalline anisotropy and orbital moments", "method": {"name": "r²SCAN with spin–orbit coupling, in the projected form, by second variation, summed by tetrahedra", "program": "dft", "known_error": "On 20 ferromagnetic metals in our tests, given their measured structures and orders, it had the measured easy direction for 16 and the anisotropy constant within a factor of two for 10, but another order can reverse its sign. r²SCAN has no unique form for spins that can tilt. On 60 random magnets with small cells, in the DFT code but with smearing, older PAW data and coarser k-meshes, the spin–orbit part in its multicollinear form, which we trust less, differed from the projected form's by a median of 21%, and had the other sign for 6. In the projected form, second variation came within 10% of self-consistent runs for 56 of the 58 of those that had both."}, "notes": ["The anisotropy field is 2K/M, the magnetic hardness is √(K/μ₀M²), and the bound on the energy product is for a coercivity as large as that field.", "With so heavy an element, second variation can be a third off a self-consistent result.", "The anisotropy is for 0 K, and includes the dipolar energy. We haven't tested the orbital moments against measurements.", "The remaining notes are on the crystal's structure and ground state.", "r²SCAN puts the magnetic metals Cr, Fe and Co too low in energy beside many of their compounds, so one that has been made can seem unstable, most of all where that element is among its competing phases.", "r²SCAN can give a metal moments that are too large, or that the real one lacks, and can choose the wrong order."], "structure": {"cell": {"a": 4.071, "c": 3.833}, "sites": [["Hf", "1a", 0, 0, 0], ["Co", "1c", 0.5, 0.5, 0], ["Ru", "2e", 0, 0.5, 0.5], ["C", "1d", 0.5, 0.5, 0.5]], "relaxed_in": "r²SCAN", "starting_structure": "a calculated one from the Alexandria database"}, "values": {"anisotropy_constant_MJ_per_m3": 0.23, "anisotropy_energy_meV_per_magnetic_atom": 0.09, "easy_axis": "c", "direction_is_clear_of_the_k_point_error": true, "anisotropy_field_T": 2.7, "magnetic_hardness_parameter": 2.49, "bound_on_the_energy_product_kJ_per_m3": 9, "spin_magnetisation_T": 0.21, "orbital_moments_μB": {"spins along c": {"Hf": -0.01, "Co": 0.05, "C": 0.003}, "spins along a": {"Hf": -0.007, "Co": 0.02, "C": -0.001}}}, "ground_state": {"method": "r²SCAN", "program": "dft", "energy_above_hull_meV_per_atom": 131, "magnetic_order": "ferromagnetic"}, "notes_on_the_results": {"notes": ["Spin–orbit coupling is added to the collinear state by second variation. In r²SCAN the spin moments within atomic spheres are Hf −0.09, Co 1.08, Ru 0.15 μB.", "The easy axis is c. Spins at right angles to it, along a, cost 0.090 meV per magnetic atom more, so K = 0.226 MJ/m³, to within about 0.047 from the k-points and how they are summed.", "In meV per magnetic atom, the energy along a less that along c is made of +0.084 from spin–orbit coupling in second variation with smearing, +0.004 from removing the smearing and +0.002 from the dipolar fields between the atoms (without a sample's shape). Half the change in each element's spin–orbit energy is Hf +0.019, Co +0.098, Ru −0.074, C +0.000. That splits what two elements cause together equally between them, and would add up to the first part if second order were exact. Here the shares add up to +0.042, which is far from it, so they are at best a rough guide to which element causes the anisotropy.", "Orbital moments are means over a site's atoms, projected on orthogonalised (Löwdin) atomic orbitals, in second variation, and positive where parallel to the atom's spin.", "The dipolar part is summed over the spin density of the run without spin–orbit coupling. It leaves out each atom's field on itself, taking an atom to be all the points that lie nearest to it.", "In its projected form, r²SCAN sees the spin density only along the direction that is being tested, so a tilt of the spins away from that direction has no exchange field.", "The finest k-mesh has 5,488 points. The directions' energies are summed on it by tetrahedra, which have no smearing but converge more slowly with the k-mesh. The density, the spin and orbital moments and the elements' shares have a Gaussian smearing of 0.1 eV. The PAW data and the cutoff, of 561 eV, are the defaults of the DFT code."]}, "run_times": {"this_property": ["r²SCAN single point (5 atoms, 686 k-points, spin-polarised): 11 s on 4 vCPUs (Intel Xeon).", "NumPy and SciPy, dipolar sum over the spin density: 2 s on 4 vCPUs (Intel Xeon).", "r²SCAN single point with force-theorem magnetic anisotropy, continued from the converged state (5 atoms, 686 k-points, 5,488-point k-mesh for the non-self-consistent bands, spin-polarised): 84 s on 4 vCPUs (Intel Xeon).", "Together these used 6.5 vCPU-minutes."]}}